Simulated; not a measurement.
{"conductor": "MoSi2 (C11b)", "boundary": "(1 0 11)[010] symmetric tilt boundary", "disorientation_deg": 25, "series": ["The resistance of grain boundaries in MoSi2 (C11b): symmetric tilt about [010]", "The resistance of the (1 0 11)[010] symmetric tilt boundary in C11b conductors"], "method": "Landauer transmission at zero bias between two semi-infinite perfect crystals, from plane-wave PAW DFT in our DFT code, in r²SCAN, PBEsol and LAK (the meta-GGA of Lebeda, Aschebrock and Kümmel), all on one structure. The junction's potential comes from a slab of 305 atoms, with about 25 Å or more of each crystal, k-points that span 57 Å or more, Fermi–Dirac occupations at 300 K and no search for lower electronic states. Each crystal's potential comes from a bulk run of its own. The plane waves fade out smoothly around 450 eV in r²SCAN, 300 eV in PBEsol and 570 eV in LAK. The conductance per area, G, is averaged over the electrons' energies at 300 K, with the atoms at rest, and is summed over 804 inequivalent k-points in r²SCAN, which the program refined. With G₁ and G₂ the perfect crystals' ballistic conductances, the specific resistance is 1/G − (1/G₁ + 1/G₂)/2, a formula that takes the arriving electrons' directions to be randomised. 1 fΩ m² is 10⁻¹⁵ Ω m². In r²SCAN, PBEsol and LAK we left out the program's second self-consistent run, at 300 K and on refined k-points.", "structure_found_by": "The clean boundary is flat, ordered and at 0 K. 2,146 trials on interatomic potentials, ranked by the learned potential PET-MAD, proposed its forms, at the crystal's own composition. r²SCAN relaxed the best in a periodic bicrystal, whose boundaries are about 15 Å apart, and this is the lowest that ended soundly, or the simplest that ties with it. It was then set between two perfect crystals at r²SCAN's lattice, which were held at the offset of that bicrystal's grains, and r²SCAN relaxed the 21 Å between them again, in a slab with about 7 Å or more of each.", "tests": "On 15 ordered grain boundaries in 11 conductors, 25 Å of each crystal in the slab changed the resistance by at most 0.5%. Relaxing a region about 10 Å thicker around each of those boundaries changed its resistance by at most 2%. As a second code, SIESTA with TBtrans repeated 200 of our smaller ordered boundaries in PBEsol, on the same structures and by the same formula. Of those, 95 had a guest, and 183 were drawn at random. It gave no result on 2 more. Our DFT code's whole resistance differed from SIESTA's by a median 1.3%, and by at most 20%.", "lab_check": "We found no usable measurement of the resistance of a boundary or fault in such a compound. On elemental metals' clean boundaries this method missed its lab check, as in earlier studies, since real polycrystals resisted up to several times as much.", "doubts": ["Some of these results are doubtful; see the notes after them."], "results": {"r²SCAN": {"specific_resistance_fOhm_m2": 12.9, "conductance_per_fOhm_m2": 0.04825, "perfect_crystal's_ballistic_conductance_per_fOhm_m2": 0.128, "percent_of_channels_reflected": 62.3, "program's_estimate_of_the_k_sum's_error_in_the_conductance_percent": 0.8}, "PBEsol": {"specific_resistance_fOhm_m2": 12.0, "conductance_per_fOhm_m2": 0.05321, "perfect_crystal's_ballistic_conductance_per_fOhm_m2": 0.148, "percent_of_channels_reflected": 64.0, "program's_estimate_of_the_k_sum's_error_in_the_conductance_percent": 0.9}, "LAK": {"specific_resistance_fOhm_m2": 14.3, "conductance_per_fOhm_m2": 0.04289, "perfect_crystal's_ballistic_conductance_per_fOhm_m2": 0.11, "percent_of_channels_reflected": 61.1, "program's_estimate_of_the_k_sum's_error_in_the_conductance_percent": 0.7}}, "range_across_methods_as_percent_of_their_mean": 17.1, "resistivity_that_one_such_boundary_across_a_line_every_10_nm_would_add_uOhm_cm": {"r²SCAN": 129, "PBEsol": 120, "LAK": 143}, "copper_calculated_likewise": {"boundary": "Σ5 (210)[001] symmetric tilt boundary", "specific_resistance_fOhm_m2": {"r²SCAN": 0.142, "PBEsol": 0.14, "LAK": 0.146}, "this_boundary's_over_that": {"r²SCAN": 91, "PBEsol": 86, "LAK": 98}}, "the_boundary": {"about": "In r²SCAN, for the clean boundary in the periodic bicrystal. A bond joins unlike atoms within 3.28 Å. An atom is disturbed if its neighbours lie, as a root mean square, over a tenth of the shortest bond from their places in either grain.", "lattice_constants_A": [3.202, 3.202, 7.818], "energy_J_m2": 2.249, "excess_volume_A3_per_A2": 0.35, "repeat's_area_A2": 57.8, "the_boundary's_plane_is": "no mirror or glide plane", "disturbed_atoms_per_nm2": 39.8, "net_bonds_missing_per_nm2": 17.3, "shortest_distances_A": {"bicrystal": {"Mo–Mo": 3.08, "Mo–Si": 2.35, "Si–Si": 2.39}, "bulk": {"Mo–Mo": 3.2, "Mo–Si": 2.6, "Si–Si": 2.58}}}, "its_electrons": {"method": "r²SCAN", "percent_reflected_at_0.15_eV_below_the_Fermi_level_at_it_and_0.15_eV_above": [65, 63, 63], "least_and_most_Bader_charge_e": {"between_the_crystals": {"Mo": [-0.01, 0.35], "Si": [-0.21, 0.06]}, "in_the_lower_crystal": {"Si": -0.08, "Mo": 0.15}}}, "structure": {"repeat_in_the_plane_A": [[3.2018, 0.0, 0.0], [-1.6009, 18.0384, 0.0]], "lower_crystal": {"fills_the_heights_below_A": 4.521, "vectors_A": [[3.2018, 0.0, 0.0], [1.6009, 18.0384, 0.0], [0.0, -3.1257, 0.6939]], "atoms_A": [["Mo", 1.601, 16.934, 7.405], ["Si", 1.601, 17.502, 9.964], ["Si", 1.601, 18.06, 12.478]]}, "atoms_between_A": [["Mo", 0.0, 11.399, 4.617], ["Si", 1.601, 16.375, 4.857], ["Si", 1.601, 3.294, 5.118], ["Mo", 0.0, 8.274, 5.315], ["Si", 1.601, 13.253, 5.537], ["Si", 1.601, 0.18, 5.825], ["Mo", 0.0, 5.138, 6.02], ["Si", 1.601, 10.121, 6.226], ["Si", 0.0, 15.108, 6.5], ["Mo", 0.0, 2.011, 6.738], ["Si", 1.601, 6.982, 6.921], ["Si", 0.0, 11.987, 7.173], ["Mo", 1.601, 16.939, 7.447], ["Si", 1.601, 3.851, 7.642], ["Si", 0.0, 8.842, 7.858], ["Mo", 1.601, 13.846, 8.078], ["Si", 1.601, 0.725, 8.378], ["Si", 0.0, 5.707, 8.573], ["Mo", 1.601, 10.684, 8.757], ["Si", 0.0, 15.664, 9.051], ["Si", 0.0, 2.575, 9.314], ["Mo", 1.601, 7.571, 9.45], ["Si", 0.0, 12.524, 9.659], ["Si", 1.601, 17.463, 10.094], ["Mo", 1.601, 4.42, 10.192], ["Si", 0.0, 9.451, 10.371], ["Si", 1.601, 14.399, 10.663], ["Mo", 1.601, 1.3, 10.943], ["Si", 0.0, 6.257, 11.058], ["Si", 1.601, 11.284, 11.358], ["Mo", 0.0, 16.197, 11.798], ["Si", 0.0, 3.16, 11.848], ["Si", 1.601, 8.156, 11.932], ["Mo", 0.0, 13.127, 12.078], ["Si", 0.0, 0.077, 12.598], ["Si", 1.601, 5.029, 12.789], ["Mo", 0.0, 9.996, 12.976], ["Si", 1.601, 14.621, 13.384], ["Mo", 0.0, 6.909, 13.489], ["Si", 1.601, 1.945, 13.59], ["Si", 0.0, 16.99, 14.27], ["Si", 0.0, 12.388, 14.297], ["Si", 1.601, 8.533, 14.309], ["Mo", 0.0, 3.798, 14.401], ["Si", 1.601, 10.804, 15.088], ["Mo", 0.0, 0.655, 15.129], ["Si", 0.0, 6.003, 15.757], ["Si", 1.601, 14.187, 15.818], ["Mo", 0.0, 9.029, 16.143], ["Si", 1.601, 4.084, 16.282], ["Si", 1.601, 16.779, 16.502], ["Mo", 0.0, 12.203, 16.775], ["Si", 0.0, 2.275, 17.059], ["Si", 1.601, 7.282, 17.126], ["Mo", 0.0, 15.216, 17.554], ["Si", 1.601, 10.417, 17.694], ["Mo", 1.601, 0.355, 18.018], ["Si", 0.0, 5.4, 18.086], ["Si", 1.601, 13.426, 18.411], ["Si", 0.0, 8.548, 18.7], ["Mo", 1.601, 3.543, 18.752], ["Si", 1.601, 16.586, 19.041], ["Si", 0.0, 11.625, 19.367], ["Mo", 1.601, 6.664, 19.598], ["Si", 0.0, 1.631, 19.626], ["Si", 0.0, 14.729, 20.038], ["Mo", 1.601, 9.776, 20.27], ["Si", 0.0, 4.789, 20.488], ["Si", 0.0, 17.861, 20.644], ["Mo", 1.601, 12.886, 20.97], ["Si", 0.0, 7.944, 21.203], ["Si", 1.601, 2.917, 21.364], ["Mo", 1.601, 16.032, 21.621], ["Si", 0.0, 11.066, 21.879], ["Si", 1.601, 6.077, 22.134], ["Mo", 0.0, 1.106, 22.272], ["Si", 0.0, 14.191, 22.549], ["Si", 1.601, 9.207, 22.828], ["Mo", 0.0, 4.217, 22.992], ["Si", 0.0, 17.306, 23.212], ["Si", 1.601, 12.336, 23.509], ["Mo", 0.0, 7.355, 23.724], ["Si", 1.601, 2.374, 23.906], ["Si", 1.601, 15.462, 24.19], ["Mo", 0.0, 10.483, 24.414], ["Si", 1.601, 5.504, 24.627], ["Si", 0.0, 0.533, 24.872], ["Mo", 0.0, 13.61, 25.105], ["Si", 1.601, 8.641, 25.333]], "upper_crystal": {"fills_the_heights_above_A": 25.447, "vectors_A": [[-3.2018, 0.0, 0.0], [-1.6009, -18.0384, 0.0], [0.0, 3.1257, 0.6939]], "atoms_A": [["Mo", 0.0, 1.105, 22.325], ["Si", 0.0, 0.537, 24.884], ["Si", 0.0, -0.022, 27.398]]}}, "notes_on_the_results": {"doubts": ["In r²SCAN, PBEsol and LAK: a crystal has few channels. ", "In the transmission's longer slab r²SCAN leaves a force of 0.16 eV/Å on a relaxed atom."]}, "run_times": ["r²SCAN relaxation between two leads, in our DFT code (149 atoms): 123 s on 32 vCPUs (AMD EPYC).", "r²SCAN transmission in our DFT code, in which at least one calculation stopped for want of memory (305 atoms): 669 s on 32 vCPUs (Intel Xeon).", "r²SCAN transmission in our DFT code (305 atoms): 493 s on one H100.", "PBEsol transmission in our DFT code (305 atoms): 7,667 s on 32 vCPUs (Intel Xeon).", "LAK transmission in our DFT code, in which at least one calculation stopped for want of memory: 622 s on 32 vCPUs (Intel Xeon).", "LAK transmission in our DFT code (305 atoms): 700 s on one H100."]}